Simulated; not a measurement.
{"formula": "Ba2SrRuO6", "space_group": "Fm-3m", "property": "plasma frequency and Fermi velocity", "method": {"name": "r²SCAN", "program": "The DFT code and BoltzTraP2 26.3.1", "known_error": "In our tests on 28 metals, its plasma frequencies missed the measured ones by 13% in the median and were mostly too high, most of all in the magnets Fe and FeSn, at 1.7 and 2.6 times the measured."}, "notes": ["BoltzTraP2 interpolated the bands from 56 irreducible k-points. The sums over the Fermi surface are at 300 K, without spin–orbit coupling. The plasma frequency is Drude's, unscreened. All electrons are taken to have one mean free path λ, which isn't calculated. Correlations that make electrons heavier are left out.", "These are the figures of the magnetic order that is given, and can change much with that order.", "The remaining notes are on the crystal's structure and ground state.", "Without a U, r²SCAN can turn an insulating oxide or halide with moments into a metal.", "r²SCAN can give a metal moments that are too large, or that the real one lacks, and can choose the wrong order."], "caution": "The crystal's structure or ground state is in some doubt; see the notes after the results.", "structure": {"cell": {"a": 8.546}, "sites": [["Ba", "8c", 0.25, 0.25, 0.25], ["Sr", "4a", 0, 0, 0], ["Ru", "4b", 0.5, 0.5, 0.5], ["O", "24e", 0.2767, 0, 0]], "relaxed_in": "r²SCAN", "starting_structure": "a calculated one from the Alexandria database"}, "values": {"plasma_frequency_eV": 1.27, "rms_fermi_velocity_1e5_m_per_s": 1.19, "resistivity_times_mean_free_path_1e-16_ohm_m2": 39.3, "spin_polarisation_of_current_percent": 100}, "ground_state": {"method": "r²SCAN", "program": "dft", "energy_above_hull_meV_per_atom": 14, "magnetic_order": "ferromagnetic"}, "notes_on_the_results": {"notes": ["The mean plasma frequency is 1.27 eV for the majority spin and 0.00 eV for the minority spin, which add in squares. In these sums the two spins have 0.67 and 0.00 states per eV and atom. With one relaxation time, the current's spin polarisation is 100%, in favour of the majority spin.", "The remaining notes are on the crystal's structure and ground state.", "Another structure of this formula, one built by analogy with a form of Ba₂SrOsO₆, in space group I4/m, lies 12 meV per atom below the crystal.", "The Ru ions lie on a symmetry axis and, by a rough count from the net moment, may have their d level partly filled. Uniform strains that split it led to no clearly lower state, but no run started from a Jahn–Teller distortion that alternates from ion to ion. So r²SCAN could have missed a gap that needs such a distortion, or an order of the orbitals or charges.", "The ground state leaves out spin–orbit coupling, which is strong on Ru, and can change or remove the moments, and with them the order and any gap."]}, "run_times": {"this_property": ["r²SCAN single point with band energies (10 atoms, 8×8×8 k-mesh, bands at 29 k-points, spin-polarised): 27 s on 4 vCPUs (Intel Xeon).", "r²SCAN single point with band energies, 2 runs (10 atoms, 8×8×8 k-mesh, spin-polarised): 8 s (bands at 56 k-points) and 19 s (bands at 320 k-points) on 16 vCPUs (Intel Xeon).", "BoltzTraP2, band interpolation and Boltzmann transport, 2 runs (10 atoms, 3 bands): 3 s (56 irreducible k-points) and 4 s (29 irreducible k-points) on 4 vCPUs.", "Together these used 9.5 vCPU-minutes."]}}